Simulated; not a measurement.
{"series": "Scattering at the faces of NiAl (CsCl type), with about half of a further layer, on the sites nearest to one point", "what_changes": "the face", "about": "These values are gathered from the members' own records, and the series may have further members that aren't given here. A pair of members is compared in the methods that have both. The methods disagree on it if two put it in opposite orders, each by more than any stated margin, and it's otherwise too close to tell if one is within that margin. Signs are counted likewise. A percentage is null where the mean size is within the margin. Agreement between methods doesn't show that they're right.", "quantities": [{"quantity": "drift_lost", "methods_and_checks": ["Plane-wave PAW DFT in the DFT code gave the probabilities with which the face reflects each Bloch state at the Fermi level of a half-infinite crystal into each other one. Boltzmann's equation then gave what that costs a current along the face, with the crystal's own band velocities and one mean free path for all states. Nothing is fitted. Structures were relaxed in r²SCAN (with rVV10 under a sheet), in cells about 1 nm wide, but for steps and ordered layers. A learned potential first relaxed any defects and roughness, and annealed or melted any cover that was laid at random, which may have ordered. All methods share those structures. Faces and their endings were chosen by their geometry, and not by their energies. drift_lost is 0 for a face that keeps every electron's velocity along it, and 1 for a diffuse one, and it passes 1 where electrons are turned back. One minus it is the specularity that gives a thick film the same resistivity under Fuchs' boundary condition on this crystal's own Fermi surface. That isn't the one that the free-electron formula would fit, nor the share that keeps its wavevector. The added resistivity times the thickness is for one such face on a film that is much thicker than the mean free path, and doesn't depend on that path. Both are means over the current's directions in the face, unless one is named. A point defect's cross-section is the rise in drift_lost over the flat bare face's, times the area for each defect. The atoms are frozen. Left out are roughness on scales beyond the cell, any conduction by surface states or by a covering layer itself, collisions while an electron lingers at the face, and a thin film's own quantised bands. This method missed its lab check. The main method differed from 14 measured rises in resistivity of thin single-crystal films, of 6 elemental metals, by a factor of 1.8 on average (all too low), with a guessed roughness or cover and the other face diffuse. In the one magnet it was over fourfold too low. It differed from 12 measured effects of covering or roughening a face by a factor of 2.0 on average, and on differences between one metal's covers did hardly better than predicting none. Nearly all of those measurements are from one laboratory. No compound has a firm check. Earlier calculations of scattering at faces missed too. For adsorbates in eight small cells, a cutoff of 570 eV, a thicker slab and a denser self-consistent mesh each moved drift_lost by at most 1.5%, four times the summed k-points by at most 3% (but one bare face's by 7%), and a deeper and finer relaxation by at most 6%. Cells 1.5 times as wide moved it by at most 3% for four rough faces and by +13% for an oxidised one, and raised four lone adsorbates' cross-sections by 0 to 23%. A smearing of 0.2 eV can itself change a face's reflections. Quantum wave packets, in tight-binding models fitted to DFT, were run on wide unrelaxed films 4 to 10 nm thick, with a lifetime of 15 fs. Their rise over the bulk's resistivity was the following multiple of this model's for the same finite film: 1.07 to 1.4 for rough Cu(111) and Cu(100), 1.4 to 1.6 for rough Rh(111), 1.6 to 2.4 for rough Mo(100), 0.8 to 0.9 for flat Cu(111), 1.2 to 1.3 for flat Rh(111), and 1.6 to 1.9 for flat Mo(100). On flat Cu(100) they gave a rise of 2 to 4%, where this model gives under 0.5%."], "members": [{"member": "NiAl(100), ending in Al", "note": "It has one in each 131 Å². A whole layer of the conductor is 2.86 Å thick.", "r²SCAN": 0.856, "PBEsol": 0.826, "LAK": 0.86}, {"member": "NiAl(110)", "note": "It has one in each 93 Å². A whole layer of the conductor is 2.02 Å thick.", "r²SCAN": 0.777, "PBEsol": 0.754, "LAK": 0.786}], "agreement": {"margin": 0.02, "all methods": {"on_each_member's_sign": {"agree": 2, "disagree": 0}, "on_each_pair's_order": {"agree": 1, "disagree": 0}}, "PBEsol against r²SCAN": {"on_each_member's_sign": {"agree": 2, "disagree": 0}, "on_each_pair's_order": {"agree": 1, "disagree": 0}, "mean_difference": -0.0265, "mean_absolute_difference_as_percent_of_the_mean_size": 3.2, "mean_absolute_difference_in_changes_between_members_as_percent_of_their_mean_size": 8.9}, "LAK against r²SCAN": {"on_each_member's_sign": {"agree": 2, "disagree": 0}, "on_each_pair's_order": {"agree": 1, "disagree": 0}, "mean_difference": 0.0065, "mean_absolute_difference_as_percent_of_the_mean_size": 0.8, "mean_absolute_difference_in_changes_between_members_as_percent_of_their_mean_size": 6.3}}}, {"quantity": "one face's added resistivity times the film's thickness, in µΩ cm nm", "methods_and_checks": ["Plane-wave PAW DFT in the DFT code gave the probabilities with which the face reflects each Bloch state at the Fermi level of a half-infinite crystal into each other one. Boltzmann's equation then gave what that costs a current along the face, with the crystal's own band velocities and one mean free path for all states. Nothing is fitted. Structures were relaxed in r²SCAN (with rVV10 under a sheet), in cells about 1 nm wide, but for steps and ordered layers. A learned potential first relaxed any defects and roughness, and annealed or melted any cover that was laid at random, which may have ordered. All methods share those structures. Faces and their endings were chosen by their geometry, and not by their energies. drift_lost is 0 for a face that keeps every electron's velocity along it, and 1 for a diffuse one, and it passes 1 where electrons are turned back. One minus it is the specularity that gives a thick film the same resistivity under Fuchs' boundary condition on this crystal's own Fermi surface. That isn't the one that the free-electron formula would fit, nor the share that keeps its wavevector. The added resistivity times the thickness is for one such face on a film that is much thicker than the mean free path, and doesn't depend on that path. Both are means over the current's directions in the face, unless one is named. A point defect's cross-section is the rise in drift_lost over the flat bare face's, times the area for each defect. The atoms are frozen. Left out are roughness on scales beyond the cell, any conduction by surface states or by a covering layer itself, collisions while an electron lingers at the face, and a thin film's own quantised bands. This method missed its lab check. The main method differed from 14 measured rises in resistivity of thin single-crystal films, of 6 elemental metals, by a factor of 1.8 on average (all too low), with a guessed roughness or cover and the other face diffuse. In the one magnet it was over fourfold too low. It differed from 12 measured effects of covering or roughening a face by a factor of 2.0 on average, and on differences between one metal's covers did hardly better than predicting none. Nearly all of those measurements are from one laboratory. No compound has a firm check. Earlier calculations of scattering at faces missed too. For adsorbates in eight small cells, a cutoff of 570 eV, a thicker slab and a denser self-consistent mesh each moved drift_lost by at most 1.5%, four times the summed k-points by at most 3% (but one bare face's by 7%), and a deeper and finer relaxation by at most 6%. Cells 1.5 times as wide moved it by at most 3% for four rough faces and by +13% for an oxidised one, and raised four lone adsorbates' cross-sections by 0 to 23%. A smearing of 0.2 eV can itself change a face's reflections. Quantum wave packets, in tight-binding models fitted to DFT, were run on wide unrelaxed films 4 to 10 nm thick, with a lifetime of 15 fs. Their rise over the bulk's resistivity was the following multiple of this model's for the same finite film: 1.07 to 1.4 for rough Cu(111) and Cu(100), 1.4 to 1.6 for rough Rh(111), 1.6 to 2.4 for rough Mo(100), 0.8 to 0.9 for flat Cu(111), 1.2 to 1.3 for flat Rh(111), and 1.6 to 1.9 for flat Mo(100). On flat Cu(100) they gave a rise of 2 to 4%, where this model gives under 0.5%."], "members": [{"member": "NiAl(100), ending in Al", "note": "It has one in each 131 Å². A whole layer of the conductor is 2.86 Å thick.", "r²SCAN": 9.73, "PBEsol": 9.47, "LAK": 9.71}, {"member": "NiAl(110)", "note": "It has one in each 93 Å². A whole layer of the conductor is 2.02 Å thick.", "r²SCAN": 10.75, "PBEsol": 10.37, "LAK": 10.93}], "agreement": {"margin": 0.3, "all methods": {"on_each_member's_sign": {"agree": 2, "disagree": 0}, "on_each_pair's_order": {"agree": 1, "disagree": 0}}, "PBEsol against r²SCAN": {"on_each_member's_sign": {"agree": 2, "disagree": 0}, "on_each_pair's_order": {"agree": 1, "disagree": 0}, "mean_difference": -0.32, "mean_absolute_difference_as_percent_of_the_mean_size": 3.1, "mean_absolute_difference_in_changes_between_members_as_percent_of_their_mean_size": 11.8}, "LAK against r²SCAN": {"on_each_member's_sign": {"agree": 2, "disagree": 0}, "on_each_pair's_order": {"agree": 1, "disagree": 0}, "mean_difference": 0.08, "mean_absolute_difference_as_percent_of_the_mean_size": 1.0, "mean_absolute_difference_in_changes_between_members_as_percent_of_their_mean_size": 19.6}}}]}